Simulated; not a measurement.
{"formula": "YbFe6Ga6", "space_group": "Immm", "property": "orbital make-up of the electronic states", "method": {"name": "r²SCAN, with Löwdin's projections of the states", "program": "our DFT code", "known_error": "In our tests on 61 crystals, our DFT code and VASP agreed within 0.05 eV on a centre and 1 point on a share nine times in ten, but another choice of orbitals often changes a share by 10 to 60% of itself, and typically moves a centre by 0.1 eV, or by 0.3 for an early metal's d and 0.7 for a metal's p."}, "notes": ["Our DFT code projects the states on free atoms' orbitals, made orthogonal by Löwdin's method, and our own script averages over energy, so counts and shares are approximate.", "A shell's centre is the mean energy of the middle 80% of its filled states, over all its element's atoms, and its marks are the means around their 10% and 90% points. Its count includes its share of the bonds, so a formally empty shell has one too.", "Energies are from the Fermi level, and states are counted down to −12 eV, or −17 for Yb 5d, Ga 4s and Ga 4p. A shell may have gaps between its marks, so its centre is a mean and needn't be a level. Weight in a distant band can pull a mark far out, and the centre too.", "Densities of states are of both spins, and are converged to about 5%, except beside narrow peaks and in dips. Those at the Fermi level are averaged over about 0.1 eV, so beside a steep edge they take in its tail.", "The rest of the states lies in shells that aren't named, such as most elements' outer s, or in no orbital, as between the atoms. Most metals' empty p shells aren't projected on, so their neighbours' counts and shares take in part of that weight.", "The d shell of Yb is wide enough to take in part of the neighbours' states, so its weight in the filled states and at the Fermi level can be too high.", "These states are calculated without spin–orbit coupling, which would split Yb 4f.", "The remaining notes are on the crystal's structure and ground state.", "r²SCAN binds trivalent Yb too weakly, by about 0.6 eV for each Yb atom beyond its usual error, and divalent YbCl₂ by 0.4, in our tests against measurement. It also puts Yb's filled 4f levels too high, which narrows the gap of a compound of divalent Yb or closes it. r²SCAN puts the magnetic metals Cr, Fe and Co too low in energy beside many of their compounds, so one that has been made can seem unstable, most of all where that element is among its competing phases.", "r²SCAN can give a metal moments that are too large, or that the real one lacks, and can choose the wrong order."], "caution": "The crystal's structure or ground state is in some doubt; see the notes after the results.", "values": {"filled_shells": {"Yb 5d": {"electrons_per_atom": 2.5, "centre_eV": -3.55, "lower_mark_eV": -8.2, "upper_mark_eV": -0.5}, "Yb 4f": {"electrons_per_atom": 13.6, "centre_eV": -0.36, "lower_mark_eV": -0.6, "upper_mark_eV": -0.2}, "Fe 3d": {"electrons_per_atom": 6.8, "centre_eV": -2.39, "lower_mark_eV": -4.3, "upper_mark_eV": -0.7}, "Ga 4s": {"electrons_per_atom": 1.1, "centre_eV": -6.57, "lower_mark_eV": -9.7, "upper_mark_eV": -2.3}, "Ga 4p": {"electrons_per_atom": 2.3, "centre_eV": -3.46, "lower_mark_eV": -7.9, "upper_mark_eV": -0.8}}, "states_at_the_fermi_level_per_eV_per_atom": 0.5, "mean_states_per_eV_per_atom_in_ranges_from_the_fermi_level": {"−1.5 to 0 eV": 1.44, "−0.3 to 0 eV": 1.8, "0 to 0.3 eV": 0.48, "0 to 1.5 eV": 0.52}, "shares_at_the_fermi_level_percent": {"Fe 3d": 42, "Yb 4f": 31, "Ga 4p": 18, "Yb 5d": 4, "Ga 4s": 2, "the rest": 3}, "states_at_the_fermi_level_per_eV_per_atom_of_its_element": {"Yb 5d": 0.27, "Yb 4f": 2.05, "Fe 3d": 0.46, "Ga 4s": 0.02, "Ga 4p": 0.19}}, "structure": {"cell": {"a": 4.995, "b": 8.524, "c": 8.593}, "sites": [["Yb", "2a", 0, 0, 0], ["Fe", "4h", 0, 0.2559, 0.5], ["Fe", "8k", 0.25, 0.25, 0.25], ["Ga", "4g", 0, 0.3299, 0], ["Ga", "4i", 0, 0, 0.3436], ["Ga", "4j", 0.5, 0, 0.1831]], "relaxed_in": "r²SCAN", "starting_structure": "a calculated one from the Materials Project"}, "ground_state": {"method": "r²SCAN", "program": "our DFT code", "energy_above_hull_meV_per_atom": 3, "magnetic_order": "ferromagnetic"}, "notes_on_the_results": {"notes": ["Within 1.5 eV of the Fermi level the density of states, per eV and atom and averaged over about 0.1 eV, is highest (3.25) at −0.35 eV. It stays above half of that from −0.58 to −0.18 eV. Within 1.5 eV of the Fermi level it is lowest (0.42) at +0.50 eV.", "The remaining notes are on the crystal's structure and ground state.", "Spin–orbit coupling takes the ground state's density of states at the Fermi level from 0.50 to 0.83 per eV per atom. So large a change may come from a sharp peak, and is then unreliable."]}, "run_times": {"this_property": ["Our DFT code, r²SCAN single point with density of states (13 atoms, 8×8×8 k-mesh, 15×15×15 k-mesh for the density of states, spin-polarised): 18 min on 16 vCPUs (AMD EPYC)."]}}